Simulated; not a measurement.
{"formula": "TaFeAl", "space_group": "Amm2", "property": "magnetocrystalline anisotropy and orbital moments", "method": {"name": "r²SCAN with spin–orbit coupling, in the projected form, by second variation, summed by tetrahedra, without the spins' canting", "program": "dft", "known_error": "On 20 ferromagnetic metals in our tests, given their measured structures and orders, it had the measured easy direction for 16 and the anisotropy constant within a factor of two for 10, but another order can reverse its sign. r²SCAN has no unique form for spins that can tilt. On 60 random magnets with small cells, in the DFT code but with smearing, older PAW data and coarser k-meshes, the spin–orbit part in its multicollinear form, which we trust less, differed from the projected form's by a median of 21%, and had the other sign for 6."}, "notes": ["In the calculated order, spins are parallel out to 4.28 Å, and opposed in all of the Fe2–Fe3 pairs at 4.31 Å and in none of the Fe1–Fe1 pairs at 4.93 Å. An element's sites are numbered as they come in the structure. The real crystal's pattern can be another.", "The anisotropy field is 2K/M, the magnetic hardness is √(K/μ₀M²), and the bound on the energy product is for a coercivity as large as that field.", "With so heavy an element, second variation can be a third off a self-consistent result.", "The anisotropy is for 0 K, and includes the dipolar energy. We haven't tested the orbital moments against measurements.", "The remaining notes are on the crystal's structure and ground state.", "r²SCAN puts the magnetic metals Cr, Fe and Co too low in energy beside many of their compounds, so one that has been made can seem unstable, most of all where that element is among its competing phases.", "r²SCAN can give a metal moments that are too large, or that the real one lacks, and can choose the wrong order."], "structure": {"cell": {"a": 8.12, "b": 4.953, "c": 8.517}, "sites": [["Ta", "4c", 0.1838, 0, 0], ["Ta", "4c", 0.3085, 0, 0.3315], ["Fe", "2a", 0, 0, 0.4958], ["Fe", "2b", 0.5, 0, 0.8311], ["Fe", "4d", 0, 0.2395, 0.2551], ["Al", "4c", 0.2419, 0, 0.672], ["Al", "4e", 0.5, 0.2438, 0.0767]], "relaxed_in": "r²SCAN", "starting_structure": "a calculated one from the Materials Project"}, "values": {"anisotropy_constant_MJ_per_m3": 0.63, "anisotropy_energy_meV_per_magnetic_atom": 0.17, "easy_axis": "b", "hard_axis": "c", "direction_is_clear_of_the_k_point_error": true, "anisotropy_field_T": 6.0, "magnetic_hardness_parameter": 3.4, "bound_on_the_energy_product_kJ_per_m3": 14, "spin_magnetisation_T": 0.26, "orbital_moments_μB": {"spins along b": {"Ta1": -0.008, "Fe1": 0.071, "Fe2": 0.096, "Fe3": 0.1}, "spins along a": {"Ta1": -0.004, "Fe1": 0.06, "Fe2": 0.114, "Fe3": 0.06}}}, "ground_state": {"method": "r²SCAN", "program": "dft", "energy_above_hull_meV_per_atom": 9, "magnetic_order": "ferrimagnetic"}, "notes_on_the_results": {"notes": ["Spin–orbit coupling is added to the collinear state by second variation. In r²SCAN the spin moments within atomic spheres are Ta1 −0.16, Fe1 2.30, Fe2 −2.21, Fe3 2.23 μB.", "The easiest direction is b. Spins along a cost 0.169 meV per magnetic atom more, and along c, the hardest, 0.609. The barrier between the first two is K = 0.63 MJ/m³, to within about 0.05 from the k-points and how they are summed.", "In meV per magnetic atom, the energy along a less that along b is made of +0.123 from spin–orbit coupling in second variation with smearing, −0.019 from removing the smearing and +0.064 from the dipolar fields between the atoms (without a sample's shape). Half the change in each element's spin–orbit energy is Ta +0.201, Fe −0.036, Al +0.001. That splits what two elements cause together equally between them, and would add up to the first part if second order were exact. Here the shares add up to +0.167, which is far from it, so they are at best a rough guide to which element causes the anisotropy.", "Orbital moments are means over a site's atoms, projected on orthogonalised (Löwdin) atomic orbitals, in second variation, and positive where parallel to the atom's spin.", "The dipolar part is summed over the spin density of the run without spin–orbit coupling. It leaves out each atom's field on itself, taking an atom to be all the points that lie nearest to it. With touching spheres as the atoms, it would be +0.063 meV per magnetic atom, in place of +0.064.", "In its projected form, r²SCAN sees the spin density only along the direction that is being tested, so a tilt of the spins away from that direction has no exchange field. Symmetry lets the spins cant when they lie along some of these directions. The projected form leaves out the energy of that canting, which can exceed the whole anisotropy, and reverse its sign.", "The finest k-mesh has 6,912 points. The directions' energies are summed on it by tetrahedra, which have no smearing but converge more slowly with the k-mesh. The density, the spin and orbital moments and the elements' shares have a Gaussian smearing of 0.1 eV. The PAW data and the cutoff, of 561 eV, are the defaults of the DFT code."]}, "run_times": {"this_property": ["r²SCAN single point (12 atoms, 256 k-points, spin-polarised): 40 s on 8 vCPUs (Intel Xeon).", "NumPy and SciPy, dipolar sum over the spin density: 6 s on 8 vCPUs (Intel Xeon).", "r²SCAN single point with force-theorem magnetic anisotropy, continued from the converged state, 2 runs (12 atoms, 256 k-points, spin-polarised): 6.9 min (2,048-point k-mesh for the non-self-consistent bands) and 14 min (6,912-point k-mesh for the non-self-consistent bands) on 8 vCPUs (Intel Xeon).", "Together these used 2.9 vCPU-hours."]}}